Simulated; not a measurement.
{"formula": "ZnInON", "space_group": "Pmc2_1", "property": "surface energy and band edges", "of": {"face": "(0 0 1)", "terminations": ["ZnIn, with O at 0.62 Å beneath it as cut", "N, with O at 0.12 Å beneath it as cut"]}, "method": {"name": "r²SCAN on a slab", "program": "dft"}, "notes": ["The cut breaks 5.0 In–O (2.15 Å) and 5.0 Zn–N (1.97 Å) bonds per nm², for the two new faces together.", "The slab's two sides differ, so its energy and stress are their means, and any pair of numbers is in the order of the terminations.", "The slab is bare and stoichiometric. A learned potential (PET-OMat) chose its cut.", "The remaining notes are on the crystal's structure and ground state.", "The gap of an oxide of Zn, Cd, In or tetravalent Sn in r²SCAN is often half the real one."], "caution": "Some of these results are doubtful; see the notes after them.", "values": {"mean_surface_energy_J_per_m2": null, "ionisation_energy_eV": null, "electron_affinity_eV": null}, "structure": {"cell": {"a": 3.48, "b": 5.803, "c": 5.474}, "sites": [["Zn", "2a", 0, 0.1532, 0], ["In", "2b", 0.5, 0.3176, 0.4899], ["O", "2b", 0.5, 0.3267, 0.8824], ["N", "2a", 0, 0.1616, 0.3601]], "relaxed_in": "r²SCAN", "starting_structure": "a calculated one from the Open Quantum Materials Database", "slab": {"atoms": 32, "thickness_A": 21.9, "surface_cell": {"a": 3.48, "b": 5.8, "gamma": 90.0}}}, "ground_state": {"method": "r²SCAN", "program": "dft", "energy_above_hull_meV_per_atom": 58, "magnetic_order": "none"}, "notes_on_the_results": {"notes": ["As cut, the slab seems to have an electric field inside, from a polar cut or from charge that passes between its sides, and it wasn't relaxed. Another termination of this face needn't have one. Such a field tilts a slab's levels, and makes its energy depend on its thickness. So its figures are unreliable, and none is given as a value."], "on_the_method": {"known_error": "None applies, since it gives no value."}}, "run_times": {"this_property": ["The learned potential PET-OMat, first guess at the structure, which DFT may not use (8 atoms): 7 s on 4 vCPUs (AMD EPYC).", "The learned potential PET-OMat, screening and relaxations of candidate slabs, 4 runs (at most 128 atoms): from 35 s (1 face) to 5.0 min (13 faces) on 16 vCPUs, summing to 7.0 min.", "r²SCAN relaxation in a fixed cell, 7 runs (cell with vacuum): from 13 s (24 atoms, 35 k-points, 4 steps) to 2.0 min (80 atoms, 30 k-points, 5 steps) on 16 vCPUs (Intel Xeon), summing to 7.1 min.", "r²SCAN single point, 9 runs: from 13 s (8 atoms, 315 k-points) to 63 s (24 atoms, 54 k-points, cell with vacuum) on 4 vCPUs (Intel Xeon), summing to 4.4 min.", "r²SCAN single point, 20 runs: from 15 s (32 atoms, 54 k-points, cell with vacuum) to 6.0 min (80 atoms, 56 k-points, cell with vacuum) on 16 vCPUs (Intel Xeon), summing to 30 min.", "r²SCAN single point with band energies, 3 runs (cell with vacuum): from 47 s (32 atoms, 54 k-points, bands at 37 k-points) to 3.1 min (80 atoms, 56 k-points, bands at 16 k-points) on 16 vCPUs (Intel Xeon), summing to 4.7 min.", "r²SCAN single point with band energies, 2 runs (8 atoms, bands at 1 k-point): 9 s (160 k-points) and 14 s (250 k-points) on 4 vCPUs (Intel Xeon).", "HSE06 single point with band energies (8 atoms, 160 k-points, bands at 2 k-points): 25 s on 16 vCPUs (Intel Xeon).", "HSE06 single point, 3 runs (cell with vacuum): from 30 s (24 atoms, 15 k-points) to 2.4 min (48 atoms, 9 k-points) on 16 vCPUs (Intel Xeon), summing to 4.8 min.", "Together these used 15 vCPU-hours.", "These runs were for 7 cuts of its faces together."]}}